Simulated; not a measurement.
{"material": "amorphous SiO₂/largely crystalline HfO₂ with an oxide layer of 50% Be and 50% Ra", "family": "dipole layers between amorphous silica and largely crystalline hafnia", "design": {"dopant": "Ra", "codopant": "Be", "share": 50}, "added_cations_1e14_per_cm2": {"Be": 3.63, "Ra": 3.63}, "method": "Learned potentials made this structure. NEP89 quenched the two films, and PET-MAD relaxed them, and then, with every mass set to 25 u, melted the middle of the stack at 5000 K, held it at 3200 K for 4.5 ps, cooled it to 1400 K in 9 ps and then to 100 K, and relaxed it. r²SCAN at 500 eV (PAW, Γ point, dipole correction) then relaxed it for up to 12 steps, towards 0.12 eV/Å. Atoms tagged 0 stayed where the potentials put them, and those tagged 2 moved as one body. The undoped stacks' and crystalline oxides' values were calculated beforehand in the DFT code, with the same PAW files. A threshold shift is the vacuum step of a blank, which is the same stack with a layer of HfO₂, less this stack's.", "check_against_measurements": "This method missed its check: for six elements, differences between mean shifts were 0.32 V off, where 0.25 was allowed and predicting no change gives 0.44. That supports a large change's direction, and not its size. The other quantities are unchecked. No measured shift was compared for Be. No measured shift was compared for Ra.", "limits": "There is no silicon channel, gate metal or fixed charge, and the layer was put at the interface by hand. The potentials have no explicit long-range electrostatics. PET-MAD's energies favour large dipoles more than r²SCAN's do, so it probably exaggerates differences between layers. The slab's free faces can set its gap. The melt's height is fixed by an assumed volume for each oxide, which the added thickness mostly repeats.", "note": "This is one small glass. Its step scatters from glass to glass by 0.6 to 1.2 V, depending on the layer, so only the mean of many is a prediction. A state's shares are as the DFT code divides it among the atoms, and another division would give other shares.", "zero_of_the_shifts": "The blank only adds HfO₂ to HfO₂, which should shift nothing, yet its vacuum step lies 0.26 ± 0.05 V from that of the stack with no layer, for an unknown cause. So the zero of these shifts is unsure by about that much, and those from the blank were mostly more negative than the measured ones.", "threshold_shift_of_all_cells_V": {"mean": -0.628, "standard_error": 0.077, "cells": 128, "mean_from_the_stack_with_no_layer": -0.363}, "r2SCAN": {"vacuum_step_hafnia_less_silica_eV": 0.074, "slab_gap_eV": 4.039, "highest_filled_state_shares": {"O": 0.94, "Si": 0.01, "Hf": 0.04, "Be": 0.0, "Ra": 0.01}, "lowest_empty_state_shares": {"O": 0.67, "Si": 0.22, "Hf": 0.03, "Be": 0.04, "Ra": 0.04}, "threshold_shift_V": -0.958, "largest_force_left_eV_per_angstrom": 0.075, "dopants": {"Be": {"effective_coordination_number": 2.75, "oxygen_bond_angstrom": 1.546, "share_of_its_oxygens_on_Si": 0.4, "share_of_its_oxygens_on_Hf": 0.6}, "Ra": {"effective_coordination_number": 5.5, "oxygen_bond_angstrom": 2.783, "share_of_its_oxygens_on_Si": 0.19, "share_of_its_oxygens_on_Hf": 0.81}}, "Si_O_Si_bridges": 44, "oxygens_on_one_Si": 8, "O_O_bonds": 0}, "structure_from_the_learned_potentials": {"cell_angstrom": [10.5, 10.5, 29.0], "elements": "O Si O O O O Si O O O Si O O Si O O Si Si Si O O Si O O O Si Si O Si O O O Si O O Si Si O O Si O Si O Si O O O O Si Si O O Si O O Si O O Si O O O O O O O Si O O O Si O O O Hf O O O O O Hf O O Hf O O Hf O O O Hf O O O Hf O O O Hf O Hf O O O O O O O O O O O Hf O O Hf Hf Hf O O Hf O O Hf Hf Hf Hf Hf Hf Hf O O O Hf Hf Hf O O O O O O Hf O O O O O Be Be Ra O Ra Ra O Be Be Ra O O", "tags": "0100100010110011011101001011001101001001100010000001001000010111011011111122122211121122122121122121112221121222221121222221212221111111211112121111111111111111", "positions_angstrom": [[7.891, 5.193, 6.493], [9.305, 1.849, 10.665], [6.822, 0.282, 8.223], [1.609, 0.13, 8.174], [1.865, 1.66, 10.464], [0.536, 1.276, 6.052], [8.693, 3.921, 7.158], [8.406, 7.182, 8.195], [4.316, 8.856, 12.301], [0.491, 7.145, 8.087], [9.071, 4.605, 10.251], [7.828, 1.836, 10.011], [2.058, 3.404, 5.543], [9.74, 7.282, 9.133], [9.871, 6.0, 10.185], [7.048, 9.015, 10.113], [4.563, 2.6, 8.432], [3.035, 7.907, 11.727], [3.662, 5.034, 11.71], [7.561, 4.621, 10.823], [5.439, 8.671, 7.926], [8.038, 8.28, 11.124], [3.94, 5.146, 5.405], [1.858, 6.798, 5.814], [5.58, 6.162, 9.57], [4.308, 0.776, 6.103], [10.238, 5.983, 14.703], [1.687, 8.596, 12.039], [6.03, 9.64, 9.077], [7.02, 7.79, 6.02], [6.236, 0.045, 12.554], [3.806, 1.022, 12.118], [7.302, 1.797, 8.489], [9.454, 8.389, 10.306], [4.41, 7.724, 5.659], [0.564, 7.515, 6.491], [6.39, 5.7, 10.92], [9.622, 7.086, 5.863], [4.414, 2.258, 5.355], [3.198, 2.18, 11.163], [8.097, 9.112, 12.536], [1.221, 1.483, 8.976], [6.127, 2.892, 8.53], [3.434, 6.524, 6.141], [6.07, 3.449, 19.235], [3.928, 3.719, 7.477], [5.436, 10.142, 5.746], [4.317, 1.161, 7.695], [8.194, 6.815, 6.614], [3.628, 3.622, 5.888], [8.135, 2.38, 7.205], [5.275, 5.043, 11.914], [0.884, 2.815, 6.473], [3.536, 6.479, 7.75], [10.179, 1.282, 9.419], [1.424, 10.497, 6.552], [8.848, 4.271, 8.718], [2.868, 0.084, 5.815], [5.616, 8.594, 6.31], [9.809, 3.366, 10.999], [0.703, 9.109, 6.233], [3.265, 5.152, 10.137], [3.077, 3.513, 12.202], [4.943, 10.305, 10.116], [10.112, 3.799, 6.384], [4.149, 2.627, 9.979], [3.963, 6.395, 9.299], [1.507, 2.741, 7.989], [3.147, 6.379, 12.466], [7.219, 6.957, 11.542], [4.821, 10.295, 11.737], [3.461, 7.688, 10.145], [9.691, 5.025, 16.028], [4.978, 10.074, 18.626], [10.189, 0.661, 22.116], [8.441, 10.045, 21.829], [3.367, 3.24, 19.084], [6.689, 9.723, 23.641], [8.44, 7.322, 21.637], [8.436, 2.072, 21.63], [10.445, 4.898, 17.936], [3.467, 9.663, 16.64], [6.412, 6.012, 20.027], [4.938, 8.576, 23.218], [1.527, 6.072, 17.9], [1.194, 3.592, 16.773], [1.437, 8.578, 23.222], [1.437, 4.799, 21.832], [4.748, 1.599, 17.257], [4.938, 10.046, 21.826], [8.438, 3.323, 23.216], [8.274, 7.314, 17.407], [8.439, 4.797, 21.829], [9.087, 9.488, 15.559], [8.15, 6.792, 19.334], [3.189, 2.03, 23.585], [3.193, 7.282, 23.594], [0.822, 7.084, 15.068], [6.688, 5.91, 22.12], [3.109, 0.817, 20.014], [3.192, 2.966, 16.887], [10.44, 0.841, 19.992], [4.936, 4.798, 21.83], [6.685, 7.282, 23.589], [6.687, 2.031, 23.583], [8.27, 2.14, 17.905], [8.83, 6.656, 14.229], [4.934, 7.323, 21.634], [7.145, 8.542, 19.527], [4.936, 2.072, 21.63], [10.184, 2.029, 23.588], [1.438, 10.047, 21.829], [3.188, 0.661, 22.114], [1.435, 7.325, 21.639], [3.147, 8.563, 19.76], [8.088, 2.965, 19.579], [8.44, 8.575, 23.22], [4.681, 5.021, 19.037], [3.187, 9.724, 23.642], [1.434, 2.074, 21.632], [4.937, 3.323, 23.215], [10.19, 9.722, 23.645], [10.185, 7.28, 23.598], [1.594, 7.232, 19.512], [10.188, 5.913, 22.123], [1.363, 2.168, 19.567], [1.436, 3.325, 23.218], [6.69, 0.66, 22.114], [3.187, 5.913, 22.122], [0.189, 3.175, 14.984], [10.164, 6.365, 19.807], [4.357, 4.596, 17.105], [6.805, 1.107, 20.024], [8.054, 7.929, 15.524], [5.193, 8.183, 19.627], [4.979, 1.649, 19.41], [6.687, 4.471, 23.643], [4.879, 6.934, 18.171], [8.371, 4.83, 18.566], [1.864, 1.312, 17.789], [3.164, 5.91, 20.058], [10.187, 4.47, 23.645], [2.565, 9.979, 18.398], [3.186, 4.471, 23.645], [9.059, 2.244, 15.042], [9.103, 0.934, 11.972], [0.973, 8.824, 18.399], [6.362, 8.513, 14.673], [7.831, 0.169, 12.245], [4.654, 0.024, 17.156], [0.449, 9.969, 13.749], [10.391, 3.503, 19.396], [3.303, 6.968, 15.792], [7.144, 3.562, 16.111], [3.595, 3.208, 14.96], [2.763, 2.82, 13.808], [6.634, 9.186, 13.392], [8.913, 10.162, 18.175], [0.249, 4.758, 13.767], [1.466, 2.044, 13.939]]}, "structure_after_r2SCAN": {"cell_angstrom": [10.5, 10.5, 29.0], "elements": "O Si O O O O Si O O O Si O O Si O O Si Si Si O O Si O O O Si Si O Si O O O Si O O Si Si O O Si O Si O Si O O O O Si Si O O Si O O Si O O Si O O O O O O O Si O O O Si O O O Hf O O O O O Hf O O Hf O O Hf O O O Hf O O O Hf O O O Hf O Hf O O O O O O O O O O O Hf O O Hf Hf Hf O O Hf O O Hf Hf Hf Hf Hf Hf Hf O O O Hf Hf Hf O O O O O O Hf O O O O O Be Be Ra O Ra Ra O Be Be Ra O O", "tags": "0100100010110011011101001011001101001001100010000001001000010111011011111122122211121122122121122121112221121222221121222221212221111111211112121111111111111111", "positions_angstrom": [[7.891, 5.193, 6.493], [9.319, 1.861, 10.664], [6.822, 0.282, 8.223], [1.609, 0.13, 8.174], [1.875, 1.709, 10.452], [0.536, 1.276, 6.052], [8.693, 3.921, 7.158], [8.406, 7.182, 8.195], [4.404, 8.985, 12.295], [0.491, 7.145, 8.087], [9.091, 4.606, 10.253], [7.846, 1.853, 9.999], [2.058, 3.404, 5.543], [9.74, 7.282, 9.133], [9.878, 6.004, 10.172], [7.024, 8.919, 10.046], [4.563, 2.6, 8.432], [3.14, 8.072, 11.601], [3.661, 5.183, 11.682], [7.585, 4.597, 10.841], [5.439, 8.671, 7.926], [8.047, 8.293, 11.1], [3.94, 5.146, 5.405], [1.858, 6.798, 5.814], [5.667, 6.093, 9.491], [4.308, 0.776, 6.103], [10.723, 6.576, 14.352], [1.823, 8.871, 11.71], [6.03, 9.64, 9.077], [7.02, 7.79, 6.02], [6.275, 0.191, 12.602], [3.856, 1.164, 12.104], [7.302, 1.797, 8.489], [9.453, 8.41, 10.269], [4.41, 7.724, 5.659], [0.564, 7.515, 6.491], [6.431, 5.702, 10.894], [9.622, 7.086, 5.863], [4.414, 2.258, 5.355], [3.187, 2.291, 11.154], [8.039, 9.18, 12.448], [1.221, 1.483, 8.976], [6.127, 2.892, 8.53], [3.434, 6.524, 6.141], [6.433, 4.061, 18.863], [3.928, 3.719, 7.477], [5.436, 10.142, 5.746], [4.317, 1.161, 7.695], [8.194, 6.815, 6.614], [3.628, 3.622, 5.888], [8.135, 2.38, 7.205], [5.279, 5.13, 11.89], [0.884, 2.815, 6.473], [3.536, 6.479, 7.75], [10.18, 1.284, 9.406], [1.424, 10.497, 6.552], [8.848, 4.271, 8.718], [2.868, 0.084, 5.815], [5.616, 8.594, 6.31], [9.854, 3.375, 10.968], [0.703, 9.109, 6.233], [3.279, 5.27, 10.105], [3.083, 3.66, 12.116], [5.025, 10.411, 10.128], [10.112, 3.799, 6.384], [4.129, 2.702, 9.953], [4.064, 6.438, 9.266], [1.507, 2.741, 7.989], [3.206, 6.576, 12.376], [7.268, 6.945, 11.518], [4.887, 10.446, 11.753], [3.718, 7.797, 10.073], [10.079, 5.693, 15.672], [5.349, 10.692, 18.343], [10.563, 1.303, 21.818], [8.816, 10.686, 21.531], [3.719, 3.854, 18.808], [7.064, 10.364, 23.343], [8.814, 7.963, 21.339], [8.811, 2.713, 21.332], [10.761, 5.538, 17.611], [3.85, 10.292, 16.359], [6.768, 6.635, 19.738], [5.312, 9.217, 22.92], [1.87, 6.671, 17.602], [1.449, 4.15, 16.531], [1.812, 9.219, 22.924], [1.812, 5.44, 21.534], [5.095, 2.218, 16.968], [5.312, 10.688, 21.528], [8.812, 3.964, 22.918], [8.864, 7.901, 17.167], [8.813, 5.438, 21.532], [8.996, 10.025, 15.151], [8.535, 7.383, 19.075], [3.564, 2.672, 23.287], [3.567, 7.923, 23.296], [1.317, 7.672, 14.707], [7.063, 6.552, 21.822], [3.472, 1.435, 19.719], [3.462, 3.552, 16.641], [10.793, 1.474, 19.705], [5.31, 5.439, 21.532], [7.059, 7.924, 23.291], [7.062, 2.672, 23.285], [8.7, 2.76, 17.582], [9.366, 7.326, 13.841], [5.309, 7.964, 21.336], [7.522, 9.134, 19.19], [5.31, 2.713, 21.332], [10.559, 2.671, 23.29], [1.812, 10.688, 21.531], [3.562, 1.303, 21.816], [1.809, 7.966, 21.341], [3.523, 9.152, 19.436], [8.48, 3.578, 19.236], [8.814, 9.216, 22.922], [5.042, 5.623, 18.72], [3.561, 10.365, 23.344], [1.809, 2.716, 21.334], [5.311, 3.964, 22.917], [10.564, 10.363, 23.347], [10.56, 7.921, 23.3], [1.951, 7.838, 19.199], [10.562, 6.554, 21.825], [1.685, 2.798, 19.278], [1.811, 3.966, 22.92], [7.064, 1.301, 21.816], [3.561, 6.554, 21.824], [0.381, 3.753, 14.721], [10.544, 6.973, 19.554], [4.656, 5.182, 16.794], [7.184, 1.744, 19.722], [8.369, 8.274, 15.279], [5.573, 8.785, 19.324], [5.355, 2.27, 19.122], [7.062, 5.112, 23.345], [5.282, 7.532, 17.864], [8.708, 5.456, 18.271], [2.21, 1.914, 17.512], [3.552, 6.536, 19.756], [10.562, 5.111, 23.348], [2.928, 10.586, 18.112], [3.56, 5.112, 23.347], [9.195, 2.993, 14.587], [9.154, 0.976, 11.978], [1.327, 9.442, 18.116], [6.488, 8.464, 14.573], [7.894, 0.241, 12.339], [5.01, 0.649, 16.89], [0.728, 10.236, 13.669], [10.732, 4.148, 19.111], [3.851, 7.566, 15.533], [7.195, 3.966, 15.809], [3.889, 3.607, 14.708], [2.923, 3.091, 13.738], [6.632, 9.22, 13.318], [9.283, 10.734, 17.876], [0.694, 5.293, 13.458], [1.615, 2.392, 13.907]]}, "run_times": ["melt and quench of 2 cells with the learned potential PET-MAD, 64 runs (160 atoms): 2,158 to 6,108 s each on 4 vCPUs (AMD EPYC, Intel Xeon).", "r²SCAN relaxation, 128 runs (160 atoms): 242 to 1,417 s each on 16 vCPUs (AMD EPYC, Intel Xeon).", "HSE06 single point, 4 runs (160 atoms): 644 to 973 s each on 16 vCPUs (AMD EPYC, Intel Xeon)."]}